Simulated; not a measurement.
{"formula": "VMo2Se2S4", "space_group": "P3m1", "property": "phonon spectrum", "method": {"name": "harmonic phonons by finite displacements in r²SCAN+rVV10", "program": "Our DFT code for the forces and phonopy 4.13 for the interpolation, with our own scripts for the force constants and sums", "known_error": "In our tests of r²SCAN, 11 of 136 crystals with a measured structure had an imaginary mode, and in 7 crystals whose lowest mode was at 20i to 73i cm⁻¹, VASP's lay within 9 cm⁻¹ of it."}, "notes": ["The force constants are from frozen waves at 8 distinct wavevectors, on a superlattice that is at least 11 Å across. The softest waves were calculated again with more k-points.", "The band gap in r²SCAN+rVV10 is too small for Born charges, so the LO–TO splitting is left out near Γ, and the top of each band of modes may be too low. So may the highest frequency, and any gap between the bands may be too wide or not be real.", "The zone's boundary is listed only where a wave doubles the cell.", "The dispersion's lines are in the reciprocal axes of the conventional cell, and run from Γ up to the wave that doubles the primitive cell. A point with * is interpolated, which is least sure for the lowest branches, and can make a real mode imaginary. Without the LO–TO splitting, its longitudinal modes may be too low at ζ = 0, and any interpolated point is less sure.", "A negative frequency is an imaginary one.", "The remaining notes are on the crystal's structure and ground state.", "r²SCAN+rVV10 can choose the wrong magnetic order, or give one to a crystal that really has none."], "caution": "Some of these results are doubtful; see the notes after them.", "structure": {"cell": {"a": 3.217, "c": 19.426}, "sites": [["V", "1a", 0, 0, 0], ["Mo", "1a", 0, 0, 0.3549], ["Mo", "1b", "1/3", "2/3", 0.6732], ["Se", "1b", "1/3", "2/3", 0.083], ["Se", "1b", "1/3", "2/3", 0.917], ["S", "1a", 0, 0, 0.5938], ["S", "1a", 0, 0, 0.7526], ["S", "1b", "1/3", "2/3", 0.2755], ["S", "1b", "1/3", "2/3", 0.4343]], "relaxed_in": "r²SCAN+rVV10", "starting_structure": "a calculated one from the Alexandria database"}, "values": {"has_imaginary_modes": true, "most_imaginary_frequency_cm-1": -12, "most_imaginary_at": "A", "highest_frequency_cm-1": 465, "optical_frequencies_at_gamma_cm-1": [-1, -1, 25, 25, 39, 46, 132, 132, 232, 280, 280, 281, 281, 283, 283, 376, 376, 376, 376, 377, 408, 411, 463, 465], "frequencies_at_zone_boundary_cm-1": {"A": [-12, -12, 14, 14, 22, 24, 24, 25, 50, 132, 132, 232, 280, 280, 281, 281, 283, 283, 376, 376, 376, 376, 377, 408, 411, 463, 465], "M": [116, 130, 154, 155, 157, 170, 170, 175, 193, 214, 231, 232, 294, 295, 300, 302, 324, 328, 351, 352, 353, 354, 355, 377, 378, 403, 403], "L": [116, 130, 154, 155, 157, 169, 171, 175, 193, 214, 231, 232, 294, 295, 300, 302, 324, 328, 351, 352, 353, 354, 355, 377, 378, 403, 403]}, "dispersion_cm-1": {"(ζ, 0, 0)": {"ζ = 0": [-1, -1, 0, 0, 0, 25, 25, 39, 46, 132, 132, 232, 280, 280, 281, 281, 283, 283, 376, 376, 376, 376, 377, 408, 411, 463, 465], "ζ = 1/4*": [66, 86, 93, 96, 113, 116, 143, 146, 172, 173, 179, 202, 290, 291, 297, 319, 321, 326, 338, 354, 355, 367, 368, 407, 409, 416, 417], "ζ = 1/2": [116, 130, 154, 155, 157, 170, 170, 175, 193, 214, 231, 232, 294, 295, 300, 302, 324, 328, 351, 352, 353, 354, 355, 377, 378, 403, 403]}, "(ζ, ζ, 0)": {"ζ = 0": [-1, -1, 0, 0, 0, 25, 25, 39, 46, 132, 132, 232, 280, 280, 281, 281, 283, 283, 376, 376, 376, 376, 377, 408, 411, 463, 465], "ζ = 1/3": [137, 143, 169, 177, 181, 183, 184, 185, 194, 197, 233, 234, 275, 313, 314, 319, 330, 332, 333, 334, 336, 358, 358, 366, 368, 390, 390], "ζ = 1/2": [116, 130, 154, 155, 157, 170, 170, 175, 193, 214, 231, 232, 294, 295, 300, 302, 324, 328, 351, 352, 353, 354, 355, 377, 378, 403, 403]}, "(0, 0, ζ)": {"ζ = 0": [-1, -1, 0, 0, 0, 25, 25, 39, 46, 132, 132, 232, 280, 280, 281, 281, 283, 283, 376, 376, 376, 376, 377, 408, 411, 463, 465], "ζ = 1/4*": [-10, -10, 11, 11, 12, 25, 25, 34, 48, 132, 132, 232, 280, 280, 281, 281, 283, 283, 376, 376, 376, 376, 377, 408, 411, 463, 465], "ζ = 1/2": [-12, -12, 14, 14, 22, 24, 24, 25, 50, 132, 132, 232, 280, 280, 281, 281, 283, 283, 376, 376, 376, 376, 377, 408, 411, 463, 465]}}, "density_of_states": {"bin_width_cm-1": 25, "percent_of_modes": [0, 1, 2, 3, 5, 7, 11, 8, 6, 1, 0, 8, 10, 12, 13, 6, 6, 1, 0], "percent_imaginary": "<0.1"}, "mean_frequency_cm-1": null, "zero_point_energy_meV_per_atom": null, "vibrational_entropy_J_per_K_mol_atoms": null, "isochoric_heat_capacity_J_per_K_mol_atoms": null}, "ground_state": {"method": "r²SCAN+rVV10", "program": "our DFT code", "energy_above_hull_meV_per_atom": 29, "magnetic_order": "ferromagnetic", "kind_of_order_is_decided_in_this_method": false}, "notes_on_the_results": {"notes": ["With so small a gap the electrons are smeared by 0.15 eV, as a metal's are, which can put some of them across it.", "There are imaginary modes at 2 of the 8 wavevectors that were calculated. The lowest calculated mode is 12i cm⁻¹ at A. It has 35% of its kinetic energy on Mo, 31% on Se, 23% on S and 10% on V, and moves the atoms mostly perpendicular to c. So the crystal would probably distort at 0 K, unless zero-point motion prevents it. Heat can make such a structure stable, which harmonic phonons can't show.", "The sums over the modes don't count as values, since they need every mode to be real. With every imaginary mode taken as a real one of the same size, the sums over the zone give a mean frequency of 261 cm⁻¹, a zero-point energy of 48.5 meV per atom, and at 298 K an entropy of 23.9 and a heat capacity of 21.6 J/(K·mol of atoms). The lowest gap in the spectrum runs from 234 to 275 cm⁻¹.", "The forces are those of its calculated ferromagnetic order at 0 K.", "The remaining notes are on the crystal's structure and ground state.", "The magnetic order is undecided, since the lowest states are too close to rank with confidence.", "Calculated moments can open a gap as narrow as this crystal's in one that is really a metal, as r²SCAN's do in TaSe₂, though a real gap may also be wider."]}, "run_times": {"this_property": ["Our DFT code, r²SCAN+rVV10 single point, 135 runs (spin-polarised): from 39 s (9 atoms, 648 k-points) to 11 min (54 atoms, 108 k-points) on 16 vCPUs, summing to 8.7 h.", "phonopy, phonon spectrum and thermal properties from given force constants (9 atoms): 2 s on 4 vCPUs (AMD EPYC).", "phonopy, phonon density of states from given force constants (9 atoms): 2 s on 4 vCPUs (AMD EPYC).", "phonopy, phonon dispersion from given force constants (9 atoms): 1 s on 4 vCPUs (AMD EPYC).", "Together these used 139 vCPU-hours."]}}